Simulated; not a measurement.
{"formula": "K2NpIr3O12", "space_group": "R-3m", "property": "electric field gradients and quadrupole couplings", "method": {"name": "r²SCAN", "program": "dft", "known_error": "These runs use the DFT code's usual PAW data, as the ground state did."}, "notes": ["The gradients are for atoms at rest. Vzz is the tensor's principal value of largest size. A coupling is the size of eQVzz/h, for the isotope's tabulated quadrupole moment Q (Stone, IAEA, INDC(NDS)-0833, 2021). A site's number counts its element's sites in the structure's order.", "Spin–orbit coupling is left out, which can move the gradients at and beside Np and Ir. In our tests it moved some heavy elements' by next to nothing, and Bi's in Bi₂Se₃ by over half.", "The gradient at Ir depends on how its open d shell is filled, which spin–orbit coupling, left out here, can change. In our tests on four salts of Fe with nearly degenerate d orbitals, the splittings were mostly 1.6 to 3 times too large.", "The remaining notes are on the crystal's structure and ground state.", "A partly filled 5f shell has several states in r²SCAN, and a calculation can end in one that is up to 0.1 eV per atom above the lowest, with another gap and another ranking of the magnetic orders.", "The ground state's moments on neptunium are the spins alone, without the orbital moments that spin–orbit coupling brings. The real moments on neptunium, and their order, may be quite different, or they may vanish.", "r²SCAN puts the filled 5f levels of neptunium too high and the empty ones too low, which can close a gap, and then makes its magnetic order unreliable.", "Without a U, r²SCAN can turn an insulating oxide or halide with moments into a metal.", "r²SCAN can give a metal moments that are too large, or that the real one lacks, and can choose the wrong order."], "caution": "Some of these results are doubtful; see the notes after them.", "structure": {"cell": {"a": 7.132, "c": 18.448}, "sites": [["K", "6c", 0, 0, 0.3885], ["Np", "3a", 0, 0, 0], ["Ir", "9d", 0.5, 0, 0.5], ["O", "18h", 0.1318, 0.8682, 0.1822], ["O", "18h", 0.1377, 0.8623, 0.9374]], "relaxed_in": "r²SCAN", "starting_structure": "a calculated one from the Alexandria database"}, "values": {"sites": {"K": {"Vzz_1e21_V_per_m2": 0.13, "asymmetry": 0.08, "isotope": "39K", "quadrupole_coupling_size_MHz": 0.192, "highest_NQR_line_MHz": 0.096}, "Np": {"Vzz_1e21_V_per_m2": null}, "Ir": {"Vzz_1e21_V_per_m2": 30.4, "asymmetry": 0.54, "isotope": "191Ir", "quadrupole_coupling_size_MHz": 600, "highest_NQR_line_MHz": 314}, "O1": {"Vzz_1e21_V_per_m2": 7.97, "asymmetry": 0.56, "isotope": "17O", "quadrupole_coupling_size_MHz": 4.94, "highest_NQR_line_MHz": 1.4}, "O2": {"Vzz_1e21_V_per_m2": 8.36, "asymmetry": 0.29, "isotope": "17O", "quadrupole_coupling_size_MHz": 5.18, "highest_NQR_line_MHz": 1.53}}}, "ground_state": {"method": "r²SCAN", "program": "dft", "energy_above_hull_meV_per_atom": 51, "magnetic_order": "ferrimagnetic", "kind_of_order_is_decided_in_this_method": false}, "notes_on_the_results": {"notes": ["In 10²¹ V/m², Vzz comes out as +15.7 (asymmetry 0.09) at Np. That isn't given as a value, since the f shell may be partly filled, and this calculation can't be relied on for which of its orbitals are filled.", "By Löwdin's projections in the DFT code, Ir's d orbitals hold 6.70 electrons, and dxy + dx²−y² − (dxz + dyz)/2 − dz² is +0.26, with z along the axis of Vzz. These counts move charge from anions to cations, so they compare only between sites with like neighbours, and to about 0.03 electron. A positive imbalance makes Vzz more positive, but uneven p orbitals, which aren't counted, often outweigh it.", "The gradient at Ir is less sure than the known error says.", "At K, O1 and O2, a coarser mesh of k-points may change the gradient by up to a quarter, or by 0.04 × 10²¹ V/m² where it is small.", "The gradients are those of the magnetic state, whose order, uneven filling of the orbitals or slight distortion can give a site a gradient or an asymmetry that the structure's symmetry forbids. Where it makes a site's atoms differ, the largest is given. Vzz runs from +20.8 to +30.4 at Ir and from +7.93 to +8.36 at O2. An NQR line leaves out the hyperfine field of that order, which would split it.", "The remaining notes are on the crystal's structure and ground state.", "The magnetic order is undecided, since the orders that were compared may have ended in different structures or states.", "In its magnetic order, a distortion strains the crystal by up to 0.3% and shifts atoms by up to 0.04 Å, which is averaged out in the structure that is given.", "The ground state leaves out spin–orbit coupling, which is strong on Ir, and can change or remove the moments, and with them the order and any gap.", "A further run with spin–orbit coupling ended with markedly other moments than the ground state's, which may or may not be the coupling's doing."]}, "run_times": {"this_property": ["r²SCAN single point with electric field gradients (18 atoms, 9×9×9 k-mesh, spin-polarised): 70 s on 16 vCPUs (Intel Xeon).", "r²SCAN single point with electric field gradients on a coarser k-mesh as a check (18 atoms, 7×7×7 k-mesh, spin-polarised): 94 s on 16 vCPUs (Intel Xeon).", "r²SCAN single point (18 atoms, 392 k-points, spin-polarised): 2.7 min on 16 vCPUs (Intel Xeon).", "Together these used 87 vCPU-minutes."]}}